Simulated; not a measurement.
{"formula": "CaV2O6", "space_group": "C2/m", "property": "an insulator's band gap by Slater's half-occupation idea, a semilocal stand-in for GW", "method": {"name": "the DFT-1/2 method, starting from the crystal as relaxed in r²SCAN", "program": "VASP 6.6.1; Quantum ESPRESSO 7.5 for the free atoms' tabulated potentials", "run_in": "PBEsol-1/2", "in_general": "Ferreira, Marques and Teles's method (2008) adds to PBEsol the change in an atom's potential on losing half an electron, cut off to give the widest gap. It is self-consistent, without spin–orbit coupling. Quantum ESPRESSO's atomic code gives that change in the potential, and VASP the levels. Our own scripts trim the change, add it to the PAW data, choose the shells and radii, and find the band edges.", "caveats": ["Its base functional and its rule for d shells were kept here partly because the alternatives overshot measured gaps further, and this crystal may have been among those compared."]}, "structure": {"cell": {"a": 10.114, "b": 3.636, "c": 7.131, "beta": 103.5}, "sites": [["Ca", "2a", 0, 0, 0], ["V", "4i", 0.2362, 0, 0.6712], ["O", "4i", 0.0902, 0, 0.7284], ["O", "4i", 0.246, 0, 0.3964], ["O", "4i", 0.3601, 0, 0.874]], "relaxed_in": "r²SCAN", "starting_structure": "a calculated one from the Materials Project"}, "values": {"band_gap_in_PBEsol-1/2_in_eV": 3.82, "excess_of_the_least_direct_gap_over_the_band_gap_in_PBEsol-1/2_in_eV": 0.03}, "notes_on_the_results": {"notes": ["Band gap in PBEsol-1/2, by VASP, on the structure that r²SCAN gave: 3.82 eV, indirect, from the zone-boundary point k = (1, 0, 0) to the zone-boundary point k = (0.5, 0.5, 0). The least direct gap is 3.85 eV, at the zone-boundary point k = (1, 0, 0). Here k is in the reciprocal axes of the conventional cell.", "In plain PBEsol, the valence top's projection on the atoms' orbitals is 98% O p. Half an electron was taken from O 2p.", "The radius was scanned on a coarser k-mesh, where plain PBEsol gives a gap of 2.84 eV. With O 2p's potential cut off at 1.24, 1.45 and 1.70 Å, the gap is 3.70, 3.82 and 3.54 eV, so 1.41 Å was taken, at the peak of a curve through those.", "With the correction, the projection is 98% O p at the valence top, and 84% V d and 13% O p at the conduction bottom.", "Band gap in r²SCAN itself, by our DFT code in the ground state: 3.20 eV, indirect, from the zone-boundary point k = (1, 0, 0) to the zone-boundary point k = (0.5, 0.5, 0)."]}, "run_times": {"this_calculation": ["VASP, PBEsol-1/2 ground state and band-edge search, with the coarser runs that choose the correction (9 atoms, 100 k-points): 1.8 min on 16 vCPUs (AMD EPYC)."]}}